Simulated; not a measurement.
{"formula": "LaGeN2", "space_group": "C2/c", "property": "band gap", "method": {"name": "HSE06, without phonons or spin–orbit coupling, but for the values that name the coupling", "program": "dft", "known_error": "In our tests on 150 semiconductors to which it gave 1 to 4 eV, HSE06 missed the measured gap by 0.3 eV on average, and was up to about 1 eV too narrow in ionic ones."}, "notes": ["Coordinates of k are in the reciprocal axes of the conventional cell."], "caution": "The crystal's structure or ground state is in some doubt; see the notes after the results.", "structure": {"cell": {"a": 13.992, "b": 6.973, "c": 12.274, "beta": 121.07}, "sites": [["La", "8f", 0.1391, 0.0663, 0.4662], ["La", "8f", 0.1464, 0.3971, 0.1579], ["Ge", "8f", 0.0924, 0.1504, 0.6988], ["Ge", "8f", 0.1009, 0.4487, 0.8853], ["N", "4e", 0, 0.3964, 0.25], ["N", "4e", 0, 0.9668, 0.25], ["N", "8f", 0.0218, 0.2956, 0.9399], ["N", "8f", 0.1917, 0.333, 0.832], ["N", "8f", 0.1909, 0.403, 0.5287]], "relaxed_in": "r²SCAN", "starting_structure": "a calculated one from the Alexandria database"}, "values": {"band_gap_eV": 2.15, "gap_type": "direct", "valence_top_at": "zone-boundary point k = (1, 0, 0)", "conduction_bottom_at": "zone-boundary point k = (1, 0, 0)", "least_direct_gap_eV": 2.15, "band_gap_with_spin_orbit_eV": 2.15}, "ground_state": {"method": "r²SCAN", "program": "dft", "energy_above_hull_meV_per_atom": 64, "band_gap_eV": 1.67, "magnetic_order": "none"}, "notes_on_the_results": {"notes": ["Spin–orbit coupling doesn't change the gap in r²SCAN on this structure, and so is taken not to change HSE06's.", "The remaining notes are on the crystal's structure and ground state.", "The crystal's relaxation moved far from the starting structure."]}, "run_times": {"this_property": ["HSE06 single point with band energies (32 atoms, 24 k-points, bands at 3 k-points): 49 s on 32 vCPUs (Intel Xeon).", "r²SCAN+SOC single point with band energies (32 atoms, 24 k-points, with a search for the band edges over many further k-points): 58 s on 16 vCPUs (Intel Xeon).", "Together these used 42 vCPU-minutes.", "Of these, the runs added for a study of the band edges with spin–orbit coupling (methods run: r²SCAN+SOC) used 15 vCPU-minutes.", "A calculation may also rest on runs that weren't added for it."]}}